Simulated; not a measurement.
{"property": "formation energy and charge levels of a defect in a 2D semiconductor or insulator", "host": "monolayer InSe (GaSe type)", "formula": "InSe", "defect": "the atoms of CH on a site of Se", "symbol": "CH_Se", "series": ["Groups on a site of Se, in monolayer InSe, with what is put in changing", "Monolayers with CH on the site of an anion, with the host changing"], "method": "Plane-wave PAW DFT in our DFT code, on a free-standing monolayer that repeats only in its plane, with no symmetry and no vibrations. r²SCAN+rVV10 made 80 rough relaxations in a cell of 36 sites at one k-point, from different sites, remade bonds, random moves and net spins, and from the lowest neutral shapes among 120 relaxations in the learned potential PET-MAD and in another. r²SCAN+rVV10 relaxed the lowest few at each charge in the main cell of 144 sites at Γ, and HSE06, which has no dispersion here, relaxed the lowest few of those, and each charge's shape at the next. r²SCAN+rVV10 also tried HSE06's lowest. rev-vdW-DF2 relaxed only r²SCAN+rVV10's lowest, or failing that HSE06's. Each of these three functionals has its own lattice, which is held. Forces were brought under 0.025 eV/Å. The charges from −2 to +2 were tried. The screened hybrid is a single point on HSE06's structure. It is r²SCAN with a share of exact exchange that follows the sheet's calculated screening, from 14% at short range to 100% at long range. Spin–orbit coupling is only in the values that name it, which are single points with any moment along the normal. Each listed charge's lowest state in the main cell was tested by our DFT code's search for lower electronic states. A charged cell is corrected to a lone defect by our own form of the dielectric-slab correction (after Komsa and others, Phys. Rev. X 4, 031044), with r²SCAN+rVV10's static polarisabilities and the far atoms' potentials.", "lab_check_and_known_error": "This kind missed its lab check for levels, sites and ionisation energies, and passed it for the type of doping. The levels were measured by tunnelling in Mo and W dichalcogenides on substrates, while these sheets are free, and are themselves uncertain by 0.1 to 0.35 eV. With spin–orbit shifts added, HSE06's one-electron levels missed 21 measured depths by 0.30 eV on average (14% of the gap, against a mark of 10%), mostly by being shallower, and ordered 87% of clearly different pairs rightly. Its charge transition levels missed 12 by 0.29 eV (15%), the screened hybrid's by 0.27 (14%), and both ordered only 55% rightly. HSE06 had the measured type of doping in 24 of 26 cases, and the site, shape or spin in 10 of 14, some of them measured on thicker crystals, and two hosts' ionisation energies missed by 3% on average. Before doubtful measurements were set aside those were 25 of 29, 10 of 15 and, for three hosts, 6%. No formation energy was checked against a measurement. In r²SCAN+rVV10, and mostly in Mo and W dichalcogenides, a cell about twice as large moved formation energies and levels by 0.02 eV on average (under 1% of the mean energy or gap), though a shallow carrier's can move by 0.2. In that functional VASP repeated 49 formation energies to 0.02 eV on average (0.7% of their mean size), and 99 levels to under 0.01 eV (0.3% of the gap). In 59 cases from across this kind, a search with three times the starts found an HSE06 state that was over 0.1 eV lower (4% of a typical gap) at 10 of 195 charges, by up to 0.85 eV, though at none in a Mo or W dichalcogenide.", "definitions": "A defect counts as named while its guests stay near their sites and no other atom leaves its own by most of a bond. Other defects of the same atoms, such as swaps, weren't searched in full. Charge transition levels are thermodynamic, between the lowest shapes and spins found at each charge, and include the weakly screened energy of charging a sheet in vacuum. Of the band gaps, only the screened hybrid's and G₀W₀'s have that energy too, so a level just beyond another method's edge (a negative depth) can be inside a free sheet's gap. The screened hybrid's depths can be a few tenths of an eV too large, as its gap is mostly wider than G₀W₀'s and lacks spin–orbit coupling. A substrate or a dielectric would narrow the gap, and make donors and acceptors shallower. A carrier spreads over the cell if its mean weight on the outer half of the atoms is over 60% of that on all. A charge that is only such a carrier isn't counted, and a method that doesn't hold a charge has no value for its levels. A defect that is positive at mid-gap acts as a donor, and one that is negative as an acceptor, while a neutral one may still be a deep trap. There two charges are given where a level lies within 0.1 eV, and a neutral defect's spread carrier counts as given up. The screening length is 2π times the in-plane polarisability. One-electron levels are Kohn–Sham eigenvalues above that method's valence band, aligned by the far atoms with no charge correction. They're among the ten bands on either side of the last filled one, less those that spread over the cell. Without spin or spin–orbit coupling each holds two electrons. HSE06's solid reservoirs have r²SCAN+rVV10's cells, which are scaled to its own minimum unless they hold layers, chains or molecules. In a limit that is rich in one of the host's elements, the monolayer sets the other's, and no further compound is considered. A method in which the monolayer is unstable against its elements has no such limits. Heights count from the bent sheet, and nearest atoms are in Å from the defect's middle, with z along the normal. Moments are Hirshfeld's. A small v is a vacancy.", "notes": ["In r²SCAN+rVV10 the level to the charge +2 lies well inside the valence band, and isn't listed.", "At the charge -2, r²SCAN+rVV10 didn't hold a further electron at the defect."], "host_values": {"lattice_constants_Å": {"HSE06": [4.039], "r²SCAN+rVV10": [4.007], "rev-vdW-DF2": [4.049]}, "bonds_in_HSE06_Å": {"In–Se": [2.65], "In–In": [2.8]}, "band_gap_eV": {"HSE06": 2.27, "screened hybrid": 3.18, "r²SCAN+rVV10": 2.07, "rev-vdW-DF2": 1.46, "r²SCAN+rVV10 with spin–orbit coupling": 2.05, "G₀W₀ from r²SCAN, on HSE06's structure": 3.02}, "valence_band_from_the_vacuum_eV": {"HSE06": -6.43, "screened hybrid": -6.95, "r²SCAN+rVV10": -6.27, "rev-vdW-DF2": -6.16, "r²SCAN+rVV10 with spin–orbit coupling": -6.24}, "static_screening_length_in_r²SCAN+rVV10_Å": 40.1, "carriers_trapped_by_the_perfect_sheet": {"about": "In the same cells and methods, the sheet with no defect was searched for a pair of holes or of electrons that traps itself, from joined atoms and broken bonds, and in HSE06 for a single carrier, from a few distortions. A positive depth means that they are lower trapped than in the band, and a negative one that the state is metastable. No barrier to trapping was calculated, and none of this was checked against a measurement.", "states": [{"carriers": "a hole", "structure_in_HSE06": "No bond is made or broken. The largest moment is 0.09 μB, on Se.", "transition": "(+1/0)", "above_the_valence_band_eV": {"HSE06": -0.24, "screened hybrid": 0.2}}, {"carriers": "two holes", "structure_in_HSE06": "One In lies 1.09 Å outwards from a site of In, with 3 Se at 2.52 Å. One In lies 1.09 Å outwards from a site of In, with 3 Se at 2.52 Å. Those two sites are 2.80 Å apart, one above the other.", "transition": "(+2/0)", "above_the_valence_band_eV": {"HSE06": -0.41, "screened hybrid": -0.05, "r²SCAN+rVV10": -0.74}}]}, "formation_energy_eV_per_formula_unit": {"HSE06": -1.29, "r²SCAN+rVV10": -1.2, "rev-vdW-DF2": -0.89}}, "formation_energy_when_neutral_eV": {"from graphite, H₂ gas and solid Se (P3_121)": {"HSE06": 3.79, "r²SCAN+rVV10": 3.64, "rev-vdW-DF2": 3.43}, "on the two limits": "They are lower bounds, since a guest's own compounds with the host's elements may form first, which can raise them by several eV.", "In-rich, with C from graphite and H from H₂ gas": {"HSE06": 2.5, "r²SCAN+rVV10": 2.44, "rev-vdW-DF2": 2.54}, "Se-rich, with C from graphite and H from H₂ gas": {"HSE06": 3.79, "r²SCAN+rVV10": 3.64, "rev-vdW-DF2": 3.43}}, "charge_with_the_Fermi_level_at_mid_gap": {"HSE06": "-1", "screened hybrid": "-1", "r²SCAN+rVV10": "-1", "rev-vdW-DF2": "-1"}, "charges_stable_within_the_gap": {"HSE06": [1, 0, -1], "screened hybrid": [1, 0, -1]}, "charge_transition_levels": [{"transition": "(+1/0)", "from_the_vacuum_eV": {"HSE06": -5.89, "screened hybrid": -6.11, "r²SCAN+rVV10": -6.2, "rev-vdW-DF2": -6.14, "r²SCAN+rVV10 with spin–orbit coupling": -6.2}, "above_the_valence_band_eV": {"HSE06": 0.54, "screened hybrid": 0.83, "r²SCAN+rVV10": 0.07, "rev-vdW-DF2": 0.01, "r²SCAN+rVV10 with spin–orbit coupling": 0.04}, "below_the_conduction_band_eV": {"HSE06": 1.72, "screened hybrid": 2.34, "r²SCAN+rVV10": 2.0, "rev-vdW-DF2": 1.45, "r²SCAN+rVV10 with spin–orbit coupling": 2.01}}, {"transition": "(0/-1)", "from_the_vacuum_eV": {"HSE06": -5.68, "screened hybrid": -5.73, "r²SCAN+rVV10": -5.67, "rev-vdW-DF2": -5.64, "r²SCAN+rVV10 with spin–orbit coupling": -5.66}, "above_the_valence_band_eV": {"HSE06": 0.76, "screened hybrid": 1.21, "r²SCAN+rVV10": 0.6, "rev-vdW-DF2": 0.51, "r²SCAN+rVV10 with spin–orbit coupling": 0.58}, "below_the_conduction_band_eV": {"HSE06": 1.51, "screened hybrid": 1.96, "r²SCAN+rVV10": 1.47, "rev-vdW-DF2": 0.95, "r²SCAN+rVV10 with spin–orbit coupling": 1.47}}], "agreement_of_the_methods": "HSE06, r²SCAN+rVV10 and rev-vdW-DF2 agree on the sign of the formation energy from the elements, and span 0.36 eV, or 9% of the largest. HSE06, screened hybrid, r²SCAN+rVV10 and rev-vdW-DF2 agree on its charge at mid-gap. From the vacuum, the 4 functionals' (+1/0) levels span 0.31 eV, or 14% of HSE06's gap. From the vacuum, the 4 functionals' (0/-1) levels span 0.09 eV, or 4% of HSE06's gap.", "states": [{"charge": 1, "method": "HSE06", "net_spin_μB": 0, "structure": "One In lies 1.19 Å outwards from a site of In, with 3 Se at 2.50 and 2.53 (×2) Å. From it, that site's other neighbours are 1 In at 4.87 Å. One C lies 0.43 Å inwards and 0.14 Å sideways from a site of Se, with 1 H at 1.10 Å and 3 In at 2.13 and 2.20 (×2) Å. One H lies 0.65 Å outwards and 0.39 Å sideways from a site of Se, with 1 C at 1.10 Å. Those two sites are 4.67 Å apart.", "Bader_charges_e": ["In +1.08", "C -1.08", "H +0.04"], "one_electron_levels_in_the_gap_eV": {"HSE06": ["2.10: empty, 55% on Se, 44% on In"], "r²SCAN+rVV10 with spin–orbit coupling": ["1.65 (×2): empty"]}, "charge_correction_eV": 0.72, "nearest_atoms": ["In 1.48 0.85 -2.53", "C -0.63 -0.36 2.27", "H -0.85 -0.49 3.35", "In 1.21 0.70 2.33", "In -0.52 -2.41 1.46", "In -2.35 0.75 1.45", "Se -0.68 -0.39 -2.78", "Se 3.67 -0.38 -2.72", "Se 1.50 3.37 -2.72", "Se -4.50 -0.29 2.62", "Se -2.51 -3.75 2.62", "Se -2.52 3.14 2.65", "Se 1.46 -3.76 2.65", "Se 3.55 -0.33 2.62", "Se 1.49 3.24 2.63"], "next_states_found": [{"higher_by_eV": {"HSE06": 0.6}, "net_spin_μB": 2, "structure": "One C lies 0.61 Å inwards and 0.06 Å sideways from a site of Se, with 1 H at 1.10 Å and 3 In at 2.17 (×2) and 2.20 Å. One H lies 0.49 Å outwards from a site of Se, with 1 C at 1.10 Å."}]}, {"charge": 0, "method": "HSE06", "net_spin_μB": 1, "structure": "One C lies 0.54 Å inwards and 0.07 Å sideways from a site of Se, with 1 H at 1.10 Å and 3 In at 2.17 and 2.19 (×2) Å. One H lies 0.56 Å outwards from a site of Se, with 1 C at 1.10 Å.", "largest_moments_μB": ["In 0.24", "In 0.18", "Se 0.11", "Se 0.10", "Se 0.10", "C 0.08", "Se 0.06"], "Bader_charges_e": ["C -1.07", "H +0.03"], "one_electron_levels_in_the_gap_eV": {"HSE06": ["0.05 (×3): up, filled, 63% on Se, 35% on In", "0.06 (×2): down, filled, 62% on Se, 35% on In", "0.91: down, empty, 48% on In, 44% on Se, 6% on C"], "r²SCAN+rVV10 with spin–orbit coupling": ["0.04 (×2): filled", "0.07 (×3): filled", "0.41: empty"]}, "nearest_atoms": ["C -0.02 -0.01 2.11", "H 0.02 0.01 3.20", "In 1.80 1.04 1.58", "In 0.02 -2.09 1.42", "In -1.80 1.07 1.42", "Se -3.95 0.02 2.63", "Se -1.96 -3.43 2.63", "Se -1.96 3.46 2.64", "Se 2.02 -3.43 2.64", "Se 4.04 0.02 2.52", "Se 2.04 3.49 2.52"]}, {"charge": -1, "method": "HSE06", "net_spin_μB": 0, "structure": "One C lies 0.46 Å inwards from a site of Se, with 1 H at 1.09 Å and 3 In at 2.18 Å. One H lies 0.63 Å outwards from a site of Se, with 1 C at 1.09 Å. Around a taken site of Se, In–In has closed from 4.04 to 3.55 Å (×3).", "Bader_charges_e": ["C -1.09", "H +0.02"], "one_electron_levels_in_the_gap_eV": {"HSE06": ["0.17 (×3): filled, 57% on Se, 38% on In"], "r²SCAN+rVV10 with spin–orbit coupling": ["0.18 (×6): filled"]}, "charge_correction_eV": 0.67, "nearest_atoms": ["C 0.00 0.00 2.19", "H 0.00 0.00 3.28", "In 0.00 -2.05 1.45", "In -1.78 1.03 1.45", "In 1.78 1.02 1.45", "Se 3.98 0.00 2.64", "Se 1.99 3.44 2.64", "Se -1.99 3.44 2.63", "Se 1.99 -3.45 2.63", "Se -3.98 0.00 2.63", "Se -1.99 -3.45 2.63"]}], "lowest_neutral_shapes_of_the_search": [{"method": "r²SCAN+rVV10, roughly, in the small cell", "above_the_lowest_eV": 0.0, "net_spin_μB": 1, "structure": "One C lies 0.53 Å inwards and 0.10 Å sideways from a site of Se, with 1 H at 1.10 Å and 3 In at 2.19 Å. One H lies 0.56 Å outwards from a site of Se, with 1 C at 1.10 Å."}, {"method": "r²SCAN+rVV10, roughly, in the small cell", "above_the_lowest_eV": 0.68, "net_spin_μB": 1, "structure": "One C lies 1.25 Å inwards from a site of Se, with 1 H at 1.10 Å and 3 In at 2.16 and 2.21 (×2) Å. One H lies 2.36 Å inwards from a site of Se, with 1 C at 1.10 Å."}, {"method": "r²SCAN+rVV10, roughly, in the small cell", "above_the_lowest_eV": 2.37, "net_spin_μB": 1, "structure": "One C lies 0.64 Å inwards and 0.07 Å sideways from a site of Se, with 3 In at 2.13, 2.17 and 2.19 Å. One H lies 0.11 Å beyond the sheet's outer plane of atoms, leaning from its nearest atom, with 1 Se at 1.48 Å. Around a taken site of Se, In–In has closed from 4.01 to 3.38 Å. Of the host's atoms, these have drawn apart: In–Se from 2.64 to 3.66 Å."}], "run_times": ["r²SCAN+rVV10 single point in our DFT code (36 atoms): 12 s on 4 vCPUs (AMD EPYC).", "r²SCAN+rVV10 rough relaxations of the search, up to eight in turn, in our DFT code, 17 runs (37 atoms): 52 to 1,083 s each on 4 vCPUs (AMD EPYC, Intel Xeon).", "relaxations with a learned potential, and not DFT (37 atoms): 12 s on one shared H100.", "relaxations with the learned potential PET-MAD, and not DFT (37 atoms): 96 s on 16 vCPUs (AMD EPYC).", "r²SCAN+rVV10 single point in our DFT code, 4 runs (144 to 145 atoms): 93 to 156 s each on 16 vCPUs (AMD EPYC, Intel Xeon).", "r²SCAN+rVV10 relaxation in our DFT code, in which at least one calculation stopped for want of memory, 6 runs (145 atoms): 109 to 345 s each on 16 vCPUs (AMD EPYC, Intel Xeon, Intel Xeon Platinum 8488C).", "r²SCAN+rVV10 relaxation in our DFT code, 3 runs (145 atoms): 21 to 22 s each on one H100.", "r²SCAN+rVV10 relaxation in our DFT code (145 atoms): 287 s on 60 vCPUs (Intel Xeon).", "r²SCAN+rVV10 relaxation in our DFT code, 2 runs (145 atoms): 24 to 26 s each on one H200.", "r²SCAN+rVV10 relaxation in our DFT code, 3 runs (145 atoms): 131 to 336 s each on 16 vCPUs (AMD EPYC, Intel Xeon).", "HSE06 single point in our DFT code (144 atoms): 19 s on one H100.", "HSE06 relaxation in our DFT code, 7 runs (145 atoms): 18 to 77 s each on one H200.", "HSE06 search for a lower electronic state in our DFT code, 3 runs (145 atoms): 65 to 82 s each on one H200.", "r²SCAN+rVV10 search for a lower electronic state in our DFT code, in which at least one calculation stopped for want of memory, 3 runs (145 atoms): 227 to 289 s each on 16 vCPUs (Intel Xeon).", "r²SCAN+rVV10 search for a lower electronic state in our DFT code (145 atoms): 17 s on one H200.", "screened hybrid single point in our DFT code (144 atoms): 60 s on one H200.", "screened hybrid single point with a search for a lower electronic state in our DFT code, in which at least one calculation stopped for want of memory (145 atoms): 998 s on 16 vCPUs (Intel Xeon).", "screened hybrid single point with a search for a lower electronic state in our DFT code, 3 runs (145 atoms): 92 to 220 s each on one H200.", "rev-vdW-DF2 single point in our DFT code (144 atoms): 96 s on 16 vCPUs (AMD EPYC).", "rev-vdW-DF2 relaxation with a search for a lower electronic state in our DFT code, 3 runs (145 atoms): 162 to 1,233 s each on 16 vCPUs (AMD EPYC, Intel Xeon).", "r²SCAN+rVV10 spin–orbit single point in our DFT code (144 atoms): 19 s on one H200.", "r²SCAN+rVV10 spin–orbit single point with a search for a lower electronic state in our DFT code (145 atoms): 473 s on 32 vCPUs (Intel Xeon).", "r²SCAN+rVV10 search for a lower electronic state in our DFT code, 2 runs (145 atoms): 120 to 174 s each on 60 vCPUs (AMD EPYC).", "r²SCAN+rVV10 spin–orbit single point with a search for a lower electronic state in our DFT code, 2 runs (145 atoms): 19 to 63 s each on one H200.", "r²SCAN+rVV10 single point in our DFT code, in which at least one calculation stopped for want of memory (145 atoms): 204 s on 16 vCPUs (Intel Xeon).", "r²SCAN+rVV10 single point in our DFT code (145 atoms): 14 s on one H200."]}